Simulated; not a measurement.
{"formula": "Fe2BP3O12", "space_group": "P6_3/m", "property": "the band gap in LAK, TASK, mTASK or HLE17, semilocal stand-ins for a hybrid", "method": {"name": "a meta-GGA made for gaps, starting from the crystal as relaxed in r²SCAN+U (U = 2.5 eV on Fe)", "program": "VASP 6.6.1", "settings": {"functional": "mTASK"}, "run_in": "mTASK", "in_general": "Each meta-GGA is self-consistent on the ground state's structure and magnetic order, without spin–orbit coupling. Against measured gaps, our mean signed errors for s–p semiconductors and for insulators over 4.5 eV were: TASK +0.1 and −0.5 eV, mTASK +0.4 and +0.5, LAK −0.2 and −2.4, HLE17 −0.3 and −1.7, and r²SCAN −0.6 and −2.5. All were low for oxides with empty d shells, and TASK averaged −0.7 in oxides and fluorides. VASP gives the levels, and our own scripts find the band edges. Any check in GPAW calls Libxc through a wrapper of our own for LAK and HLE17, and makes some of its PAW files afresh."}, "structure": {"cell": {"a": 8.037, "c": 7.44}, "sites": [["Fe", "4f", "1/3", "2/3", 0.0485], ["B", "2a", 0, 0, 0.25], ["P", "6h", 0.3601, 0.0452, 0.25], ["O", "6h", 0.0577, 0.1903, 0.25], ["O", "6h", 0.1251, 0.5219, 0.25], ["O", "12i", 0.1629, 0.7298, 0.5798]], "relaxed_in": "r²SCAN+U (U = 2.5 eV on Fe)", "starting_structure": "a measured one from the Crystallography Open Database"}, "values": {"band_gap_in_mTASK_in_eV": 3.46, "excess_of_the_least_direct_gap_over_the_band_gap_in_mTASK_in_eV": 0.03}, "notes_on_the_results": {"notes": ["Band gap in mTASK, by VASP, on the structure and in the magnetic order that r²SCAN+U gave: 3.46 eV, indirect, from L to Γ. The least direct gap is 3.49 eV, at A.", "Band gap in r²SCAN+U itself, by our DFT code in the ground state: 2.99 eV, indirect, from L to Γ.", "Moments within atomic spheres in mTASK: Fe 4.11 μB (r²SCAN+U has 4.02)."]}, "run_times": {"this_calculation": ["VASP, mTASK ground state and band-edge search, including its r²SCAN start (36 atoms, 3×3×3 k-mesh, spin-polarised): 1.9 h on 16 vCPUs (AMD EPYC)."]}}